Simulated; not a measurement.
{"formula": "Ba5Ta4O15", "space_group": "P-3m1", "property": "barrier to an ion's migration", "of": {"ion": "O", "charge": -2, "mechanism": "vacancy", "path": "the easiest"}, "method": {"name": "HSE06 in a supercell, on paths from nudged elastic bands in the learned potential PET-MAD", "program": "The DFT code, with UPET 0.3.1 and ASE 3.30 for the paths", "known_error": "In our tests on 21 barriers of charged defects in insulators, nearly all of them vacancies, HSE06 missed the measured one by 0.16 eV on average and was too low in 17, where r²SCAN missed by 0.13 eV."}, "notes": ["The barrier is the least energy, above the lowest form of one isolated vacancy, at which the hops that were found join into an endless path. The energy to make the vacancy, its binding to other defects, and zero-point motion are left out.", "The supercell has 72 atoms and repeats every 10.0 Å, with the crystal's lattice held. The vacancy is made by removing O²⁻, against a uniform background charge, so no polaron goes with it. The lattice is r²SCAN's, and HSE06's own could give another barrier. The potential has no notion of charge, so its own energies may be those of another charge.", "The potential's own values come from structures that the learned potential PET-MAD relaxed and DFT didn't. The potential was trained on r²SCAN, and has no notion of charge.", "HSE06 samples the supercell's whole zone with one special k-point.", "An element's sites are numbered in the order in which the structure lists them.", "Fixed settings of the search for hops, unless a run says otherwise: BFGS relaxes the defect's forms to 0.015 eV/Å or for 150 steps, whichever comes first. A band starts with 5 to 9 images between its ends, and has springs of 1 eV/Å² and the improved tangent. FIRE moves it to 0.3 eV/Å or for 25 steps, and then, with its top image climbing and looser limits for the others, to 0.04 eV/Å or for 80 steps. A band that passes a resting place is split there. A top image that hasn't settled is then moved on its own, by BFGS. A hop is given up if its ends relax to other places, if over 0.12 eV/Å is left on its top image, or if an atom jumps over 2.2 Å between images. In a larger cell BFGS relaxes each form and saddle to 0.01 eV/Å or for 110 steps, with a saddle kept from moving along its band. Any band still running 120 minutes into the search is stopped, and so is any relaxation at 180 minutes.", "Fixed settings of DFT's correction of a hop: it takes up to 10 quasi-Newton steps, which start from the potential's force constants and move no atom over 0.2 Å. They end once the next is predicted to change the energy by under 0.02 eV, or 0.06 after the last that is allowed, and that change is added. A saddle whose first forces reach 0.15 eV/Å (rms) is also tested by a step off it, if any step is left. HSE06 takes its own such steps after the semilocal functional's, from that one's geometry and force constants wherever it has settled the cell.", "The values leave out spin–orbit coupling.", "The remaining notes are on the crystal's structure and ground state.", "In a wide-gap oxide of Ti, V, Nb, Ta, Mo or W, the gap in r²SCAN is typically 0 to 15% below the measured edge of absorption, by our tests.", "With spin–orbit coupling a gap in r²SCAN is usually too narrow, so it needn't be nearer the real one than the gap without."], "caution": "Some of these results are doubtful; see the notes after them.", "structure": {"cell": {"a": 5.8, "c": 11.85}, "sites": [["Ba", "1a", 0, 0, 0], ["Ba", "2d", "1/3", "2/3", 0.2114], ["Ba", "2d", "1/3", "2/3", 0.5681], ["Ta", "2c", 0, 0, 0.3137], ["Ta", "2d", "1/3", "2/3", 0.8962], ["O", "3e", 0.5, 0, 0], ["O", "6i", 0.1633, 0.8367, 0.3859], ["O", "6i", 0.1689, 0.8311, 0.8093]], "relaxed_in": "r²SCAN", "starting_structure": "a measured one from the Crystallography Open Database"}, "values": {"barrier_eV": 1.36, "path_crosses_the_crystal": "in the ab plane", "hops_calculated_in_DFT": [{"between": "O3 and O3", "length_Å": 2.86, "direction": "along a", "saddle_above_the_lowest_form_eV": 1.36}], "neighbours_of_the_moving_ion": {"at_the_limiting_saddle": "1 Ta at 1.83 Å and 2 Ba at 2.61 to 2.66 Å", "nearest_other_atom_there": "O at 2.68 Å", "nearest_Ta_there_had_they_not_moved": "1.54 Å", "nearest_Ta_when_it_is_on_its_lattice_site": "2 at 1.95 to 2.24 Å"}, "by_the_learned_potential_alone": {"barrier_without_size_correction_eV": 1.5, "energies_along_the_limiting_hop_without_size_correction_eV": [0.82, 1.02, 1.34, 1.5, 1.37, 1.04, 0.82], "limiting_hop_bows_by_Å": 0.3}}, "ground_state": {"method": "r²SCAN", "program": "dft", "energy_above_hull_meV_per_atom": 0, "magnetic_order": "none"}, "notes_on_the_results": {"notes": ["As the potential relaxes it in this supercell, without DFT, the vacancy is lowest at O2. It is 0.82 eV higher at O3 and 1.08 eV higher at O1.", "The path also needs 1 other kind of hop, with a lower saddle, which this calculation left to the potential.", "The barrier isn't corrected for the strain between the defect and its periodic copies, which is often worth 0.1 eV. The potential's correction, from a cell of 216 atoms (15.5 Å), wasn't applied, since its energies, on structures that it relaxed and DFT didn't, shift there against each other by up to 0.14 eV, which for an anion's vacancy may come from a change of its charge in the potential, and not from strain. By a sum over point charges, the charge's interaction with its copies makes the barrier too high by about 0.7 eV divided by the static permittivity, which wasn't calculated.", "For comparison, r²SCAN by the DFT code puts the limiting saddle 1.43 eV above the same form of the vacancy, in the same supercell, where HSE06 has 1.36.", "On the vacancy as r²SCAN had relaxed it, HSE06 found forces of 0.12 eV/Å (rms), and took 1 step, which moved atoms by up to 0.03 Å. On the saddle as r²SCAN had relaxed it, HSE06 found forces of 0.13 eV/Å (rms), and took 1 step, which moved atoms by up to 0.04 Å.", "HSE06's barrier was sought only for the easiest path. In the semilocal functional, the easiest path takes 1.43 eV, and joining hops into one network in all three directions takes 2.16 eV, by a calculation that rests partly on structures which only the potential PET-OMat relaxed.", "In the supercell the potential has 1.50 eV for the saddle that limits its own easiest path, and on the same structures, with no atom moved, a second potential, PET-OMat, has 1.46 eV.", "The search follows a limited number of forms and hops, and can miss a lower path. Of 14 candidate hops, 8 were followed to a saddle."]}, "run_times": {"this_property": ["HSE06 single point, 5 runs: from 7 s (24 atoms, 9 k-points) to 55 s (71 atoms, 1 k-point, charged cell) on 16 vCPUs, summing to 2.9 min.", "r²SCAN single point, 6 runs: from 5 s (24 atoms, 9 k-points) to 22 s (71 atoms, 1 k-point, charged cell) on 4 vCPUs (AMD EPYC), summing to 1.7 min.", "The learned potential PET-MAD, relaxations and nudged elastic bands for a vacancy's hops (71 atoms, at least 8 paths, minima and saddles relaxed again with 215 atoms): 18 min on 16 vCPUs (Intel Xeon).", "The learned potential PET-MAD, finite-difference Hessian to precondition DFT's steps, 2 runs (71 atoms): 63 to 70 s each on 4 vCPUs (AMD EPYC).", "Together these used 5.9 vCPU-hours."]}}